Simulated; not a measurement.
{"formula": "Sc4Ti2Si3C3", "space_group": "C2/c", "property": "orbital make-up of the electronic states", "method": {"name": "r²SCAN, with Löwdin's projections of the states", "program": "our DFT code", "known_error": "In our tests on 61 crystals, our DFT code and VASP agreed within 0.05 eV on a centre and 1 point on a share nine times in ten, but another choice of orbitals often changes a share by 10 to 60% of itself, and typically moves a centre by 0.1 eV, or by 0.3 for an early metal's d and 0.7 for a metal's p."}, "notes": ["Our DFT code projects the states on free atoms' orbitals, made orthogonal by Löwdin's method, and our own script averages over energy, so counts and shares are approximate.", "A shell's centre is the mean energy of the middle 80% of its filled states, over all its element's atoms, and its marks are the means around their 10% and 90% points. Its count includes its share of the bonds, so a formally empty shell has one too.", "Energies are from the Fermi level, and states are counted down to −17 eV. A shell may have gaps between its marks, so its centre is a mean and needn't be a level. Weight in a distant band can pull a mark far out, and the centre too.", "Densities of states are of both spins, and are converged to about 5%, except beside narrow peaks and in dips. Those at the Fermi level are averaged over about 0.1 eV, so beside a steep edge they take in its tail.", "The rest of the states lies in shells that aren't named, such as most elements' outer s, or in no orbital, as between the atoms. Most metals' empty p shells aren't projected on, so their neighbours' counts and shares take in part of that weight.", "The d shell of Sc is wide enough to take in part of the neighbours' states, so its weight in the filled states and at the Fermi level can be too high."], "values": {"filled_shells": {"Sc 3d": {"electrons_per_atom": 1.8, "centre_eV": null, "lower_mark_eV": null, "upper_mark_eV": -0.4}, "Ti 3d": {"electrons_per_atom": 2.8, "centre_eV": -2.54, "lower_mark_eV": null, "upper_mark_eV": -0.8}, "Si 3p": {"electrons_per_atom": 3.1, "centre_eV": null, "lower_mark_eV": null, "upper_mark_eV": -1.1}, "C 2p": {"electrons_per_atom": 3.4, "centre_eV": -2.62, "lower_mark_eV": -4.0, "upper_mark_eV": -1.6}}, "states_at_the_fermi_level_per_eV_per_atom": 0.52, "mean_states_per_eV_per_atom_in_ranges_from_the_fermi_level": {"−1.5 to 0 eV": 0.33, "−0.3 to 0 eV": 0.45, "0 to 0.3 eV": 0.4, "0 to 1.5 eV": 0.45}, "shares_at_the_fermi_level_percent": {"Sc 3d": 49, "Ti 3d": 27, "Si 3p": 15, "C 2p": 3, "the rest": 6}, "states_at_the_fermi_level_per_eV_per_atom_of_its_element": {"Sc 3d": 0.75, "Ti 3d": 0.84, "Si 3p": 0.32, "C 2p": 0.059}}, "structure": {"cell": {"a": 9.729, "b": 5.613, "c": 13.675, "beta": 104.05}, "sites": [["Sc", "8f", 0.1166, 0.0782, 0.0982], ["Sc", "8f", 0.2139, 0.0864, 0.4018], ["Ti", "8f", 0.0599, 0.4135, 0.9216], ["Si", "4e", 0, 0.8417, 0.25], ["Si", "8f", 0.1278, 0.4568, 0.2493], ["C", "4c", 0.25, 0.25, 0], ["C", "8f", 0.0789, 0.2633, 0.5001]], "relaxed_in": "r²SCAN", "starting_structure": "a calculated one from the Open Quantum Materials Database"}, "ground_state": {"method": "r²SCAN", "program": "our DFT code", "energy_above_hull_meV_per_atom": 83, "magnetic_order": "none"}, "notes_on_the_results": {"notes": ["Part of Sc 3d lies far down, among the s bands, which pull its lower mark down to −7.5 eV, and can pull its centre too, which comes out at −2.46 eV, so neither is given as a value.", "Part of Si 3p lies far down, among the s bands, which pull its lower mark down to −7.0 eV, and can pull its centre too, which comes out at −2.91 eV, so neither is given as a value.", "Part of Ti 3d lies far down, among the s bands, which pull its lower mark down to −6.8 eV, so that isn't given as a value.", "Within 1.5 eV of the Fermi level the density of states, per eV and atom and averaged over about 0.1 eV, is highest (0.86) at the lower end of that range. Within 1.5 eV of the Fermi level it is lowest (0.026) at −0.65 eV."]}, "run_times": {"this_property": ["Our DFT code, r²SCAN single point with density of states (24 atoms, 8×8×8 k-mesh, 14×14×14 k-mesh for the density of states): 18 min on 16 vCPUs (Intel Xeon)."]}}